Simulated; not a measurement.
{"formula": "KAlMo2O8", "space_group": "P-3m1", "property": "electronic permittivity and Born charges", "method": {"name": "HSE06 perturbation theory, with the ions held, on the structure from r²SCAN", "program": "dft", "known_error": "In our tests of HSE06 on 19 crystals without moments, the electronic permittivity was typically 2% from the measured one, and at worst 35% too low."}, "notes": ["The indices and the reflectance, at normal incidence, hold well below the gap and above the vibrations, and the polarisability is by Clausius and Mossotti's relation. A single permittivity is a mean over directions, and the single index and the reflectance follow from the mean electronic permittivity. The principal indices are listed lowest first, and the birefringence is their spread.", "Tensors have x along a and y in the plane of a and b, and a Born tensor is that of the atom at its site's listed position, with a row for each direction of the field. An element's sites are numbered in the structure's order.", "The structure's stability wasn't tested in HSE06.", "The remaining notes are on the crystal's structure and ground state.", "In a wide-gap oxide of Ti, V, Nb, Ta, Mo or W, the gap in r²SCAN is typically 0 to 15% below the measured edge of absorption, by our tests."], "values": {"electronic_permittivity": 2.87, "refractive_index": 1.69, "principal_refractive_indices": [1.672, 1.705, 1.705], "birefringence": 0.033, "reflectance_below_the_gap": 0.066, "electronic_polarisability_Å3_per_formula_unit": 17.2, "electronic_permittivity_tensor": [[2.91, 0, 0], [0, 2.91, 0], [0, 0, 2.8]], "born_charges_e": [{"site": "K", "mean": 1.21, "tensor": [[1.26, 0, 0], [0, 1.26, 0], [0, 0, 1.12]]}, {"site": "Al", "mean": 4.54, "tensor": [[4.82, 0, 0], [0, 4.82, 0], [0, 0, 3.98]]}, {"site": "Mo", "mean": 3.94, "tensor": [[4.02, 0, 0], [0, 4.02, 0], [0, 0, 3.78]]}, {"site": "O1", "mean": -1.25, "tensor": [[-0.66, 0, 0], [0, -0.66, 0], [0, 0, -2.44]]}, {"site": "O2", "mean": -1.85, "tensor": [[-2.72, 1.02, 0.78], [1.02, -1.54, -0.45], [0.76, -0.44, -1.3]]}]}, "structure": {"cell": {"a": 5.554, "c": 7.024}, "sites": [["K", "1a", 0, 0, 0], ["Al", "1b", 0, 0, 0.5], ["Mo", "2d", "1/3", "2/3", 0.2618], ["O", "2d", "1/3", "2/3", 0.0166], ["O", "6i", 0.158, 0.842, 0.341]], "relaxed_in": "r²SCAN", "starting_structure": "a calculated one from the Materials Project"}, "ground_state": {"method": "r²SCAN", "program": "dft", "energy_above_hull_meV_per_atom": 0, "magnetic_order": "none"}, "run_times": {"this_property": ["HSE06 single point (12 atoms, 18 k-points): 8 s on 16 vCPUs (AMD EPYC).", "HSE06 DFPT permittivity and Born charges with their ground state (12 atoms, 18 k-points, further k-points of its own for the field's response): 29 s on 16 vCPUs (AMD EPYC).", "Together these used 9.9 vCPU-minutes."]}}